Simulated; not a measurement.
{"formula": "RaLaBr5", "space_group": "C2/c", "property": "band gap", "method": {"name": "HSE06, without phonons or spin–orbit coupling, but for the values that name the coupling", "program": "dft"}, "notes": ["The change that spin–orbit coupling makes to the gap is from HSE06 made self-consistent with it.", "The remaining notes are on the crystal's structure and ground state.", "Rough estimates, from structures that learned potentials relaxed, put some other structures of this formula higher, and DFT didn't calculate them.", "Nearly all the compounds of Ra from which the hull is built are copies of like elements' compounds, so a missing competing phase is likelier than usual."], "structure": {"cell": {"a": 5.954, "b": 20.851, "c": 7.363, "beta": 92.87}, "sites": [["Ra", "4e", 0, 0.1728, 0.25], ["La", "4e", 0, 0.4216, 0.25], ["Br", "4e", 0, 0.8694, 0.25], ["Br", "8f", 0.0069, 0.3085, 0.9927], ["Br", "8f", 0.2489, 0.4664, 0.6007]], "relaxed_in": "r²SCAN+rVV10", "starting_structure": "a guess, made by putting other elements into another crystal's structure, with its cell estimated from like compounds, by learned potentials and a fit to DFT's volumes"}, "values": {"band_gap_eV": 4.52, "gap_type": "direct", "valence_top_at": "Γ", "conduction_bottom_at": "Γ", "least_direct_gap_eV": 4.52, "band_gap_with_spin_orbit_eV": 4.43, "least_direct_gap_with_spin_orbit_eV": 4.43}, "ground_state": {"method": "r²SCAN+rVV10", "program": "dft", "energy_above_hull_meV_per_atom": 1, "band_gap_eV": 3.6, "band_gap_with_spin_orbit_eV": 3.46, "magnetic_order": "none"}, "notes_on_the_results": {"on_the_method": {"known_error": "In our tests on ten ionic halides to which it gave 4 to 6 eV, HSE06 was 1.1 to 2.6 eV narrower than the measured band gap."}}, "run_times": {"this_property": ["HSE06 single point with band energies, 2 runs (14 atoms, 10 k-points): 11 s (bands at 6 k-points) and 19 s (bands at 1 k-point) on 16 vCPUs.", "HSE06+SOC single point with band energies (14 atoms, 10 k-points, bands at 1 k-point): 7.7 min on 32 vCPUs (Intel Xeon).", "Together these used 4.2 vCPU-hours."]}}